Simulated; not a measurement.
{"formula": "C18H10N4O4Zn", "space_group": "P-1", "property": "relaxed structure and formation energy", "method": {"name": "r²SCAN+rVV10", "program": "dft", "known_error": "On molecular and organic crystals with hydrogen in our tests, none with a Hubbard U, it put 14 formation energies 0.1 eV per atom below their measured enthalpies, and made volumes 5% too small, on average. Its competing phases and elements may have used any of our builds. Put on one zero, their energies agreed within 0.13 meV per atom in nine of ten, but about one magnetic run in fifty ended in another state."}, "notes": ["The hull is built from a list of measured and predicted phases of these elements, in the same method. Most of those were relaxed by a learned potential and then loosely by DFT, which in a few left the potential's cell as it was.", "The formation energy leaves out zero-point energy, which matters with so much hydrogen.", "An organic compound can lie far above the hull and still keep, since its bonds change only over high barriers.", "The groups are judged by their atoms' distances, and leave out bonds to metals.", "A label such as C1 counts that element's sites, in the structure's order.", "The formation energy is relative to hcp Zn, graphite, O₂ molecules, N₂ molecules and H₂ molecules.", "Our list of phases has no other structure of this formula, so none was compared.", "The gap in r²SCAN+rVV10 is typically 20 to 30% too narrow, by our tests."], "values": {"formation_energy_eV_per_atom": -0.209, "energy_above_hull_meV_per_atom": 223, "cohesive_energy_eV_per_atom": 5.46, "band_gap_eV": 2.56, "gap_is_direct": false, "least_direct_gap_eV": 2.58, "density_g_per_cm3": 1.86, "volume_Å3_per_atom": 9.92, "magnetic_order": "none", "covalent_groups_of_non_metals_per_formula_unit": {"C14H8N4": 1, "C4H2O4": 1}, "dimensions_of_bonding": 2, "is_polar": false, "nearest_neighbours_Å": {"C–H": 1.08, "C–O": 1.23, "C–N": 1.32, "C–C": 1.33, "Zn–O": 1.94}, "neighbours": {"Zn": "3 O (1 at 1.94, 1 at 1.97 and 1 at 2.34 Å) and 2 N at 2.04 and 2.09 Å [distorted ZnO₃N₂ trigonal bipyramid]", "C1, C4, C8 and C9": "1 N at 1.34 to 1.35 Å and 2 C at 1.40 to 1.45 Å", "C2, C12, C13, C15, C17 and C18": "1 H at 1.08 Å and 2 C at 1.33 to 1.48 Å (C–C–C 119 to 123°)", "C3 and C14": "2 O at 1.23 to 1.31 Å (124 to 125° apart) and 1 C at 1.48 Å", "C5, C6, C10 and C16": "1 H at 1.08 to 1.09 Å, 1 N at 1.32 to 1.33 Å and 1 C at 1.40 Å (N–C–C 122 to 123°)", "C7 and C11": "3 C at 1.40 to 1.45 Å", "O1 and O4": "1 C at 1.23 to 1.24 Å", "O2": "1 C at 1.31 Å and 2 Zn at 1.97 and 2.34 Å", "O3": "1 C at 1.29 Å and 1 Zn at 1.94 Å (C–O–Zn 117°)", "N1 and N4": "2 C at 1.32 to 1.35 Å (119° apart) and 1 Zn at 2.04 to 2.09 Å", "N2 and N3": "2 C at 1.32 to 1.35 Å (117° apart)", "H1, H2, H3, H4, H5, H6, H7, H8, H9 and H10": "1 C at 1.08 to 1.09 Å"}, "shortest_distances_of_other_pairs_Å": {"Zn–Zn": 3.36}, "lowest_mixture_of_other_formulas": [{"formula": "NH4CH2O2N", "space_group": "Ibam", "share_of_atoms": 0.446, "formation_energy_eV_per_atom": -0.731, "structure_is_from": "the Materials Project"}, {"formula": "C", "share_of_atoms": 0.432}, {"formula": "C3H6N6", "space_group": "P2_1/c", "share_of_atoms": 0.068, "formation_energy_eV_per_atom": -0.23}, {"formula": "ZnO", "space_group": "P6_3mc", "share_of_atoms": 0.054, "formation_energy_eV_per_atom": -1.665, "structure_is_from": "the Materials Project"}], "energy_above_that_mixture_meV_per_atom": 223}, "structure": {"cell": {"a": 6.723, "b": 8.158, "c": 14.003, "alpha": 103.33, "beta": 97.67, "gamma": 95.42}, "sites": [["Zn", "2i", 0.1216, 0.5028, 0.403], ["C", "2i", 0.0048, 0.5962, 0.8065], ["C", "2i", 0.024, 0.0834, 0.518], ["C", "2i", 0.0232, 0.2022, 0.4525], ["C", "2i", 0.0392, 0.7175, 0.9868], ["C", "2i", 0.0765, 0.8294, 0.1533], ["C", "2i", 0.099, 0.0929, 0.8607], ["C", "2i", 0.1125, 0.6175, 0.9023], ["C", "2i", 0.1382, 0.2053, 0.0273], ["C", "2i", 0.1786, 0.327, 0.2078], ["C", "2i", 0.2371, 0.4351, 0.736], ["C", "2i", 0.2486, 0.2268, 0.1265], ["C", "2i", 0.2879, 0.5391, 0.9124], ["C", "2i", 0.3504, 0.4461, 0.829], ["C", "2i", 0.3901, 0.7866, 0.4066], ["C", "2i", 0.4222, 0.1492, 0.1462], ["C", "2i", 0.4391, 0.2813, 0.3193], ["C", "2i", 0.4835, 0.8236, 0.7569], ["C", "2i", 0.506, 0.9566, 0.4541], ["O", "2i", 0.0405, 0.8458, 0.6373], ["O", "2i", 0.0969, 0.3593, 0.4978], ["O", "2i", 0.3113, 0.7065, 0.4649], ["O", "2i", 0.3713, 0.733, 0.3151], ["N", "2i", 0.0687, 0.5067, 0.7251], ["N", "2i", 0.1453, 0.7352, 0.0778], ["N", "2i", 0.2062, 0.1094, 0.9495], ["N", "2i", 0.2746, 0.3539, 0.3017], ["H", "2i", 0.0651, 0.1353, 0.5976], ["H", "2i", 0.1483, 0.0153, 0.7966], ["H", "2i", 0.162, 0.8437, 0.2269], ["H", "2i", 0.2849, 0.3684, 0.6684], ["H", "2i", 0.3702, 0.5558, 0.9866], ["H", "2i", 0.3485, 0.8784, 0.7371], ["H", "2i", 0.4035, -0.0118, 0.5919], ["H", "2i", 0.4795, 0.0691, 0.0856], ["H", "2i", 0.4854, 0.3832, 0.8323], ["H", "2i", 0.5119, 0.3054, 0.3962]], "relaxed_in": "r²SCAN+rVV10", "before_relaxation": {"source": "a measured one from the Crystallography Open Database", "space_group": "P-1", "cell": {"a": 6.861, "b": 8.396, "c": 14.61, "alpha": 105.08, "beta": 98.7, "gamma": 94.15}, "sites": [["Zn", "2i", 0.1264, 0.4978, 0.4054], ["C", "2i", 0.0065, 0.6013, 0.8053], ["C", "2i", 0.0214, 0.0829, 0.5166], ["C", "2i", 0.0218, 0.1972, 0.451], ["C", "2i", 0.0421, 0.7168, 0.985], ["C", "2i", 0.0798, 0.8193, 0.1497], ["C", "2i", 0.0941, 0.1025, 0.8624], ["C", "2i", 0.1135, 0.6194, 0.8993], ["C", "2i", 0.1305, 0.2071, 0.0273], ["C", "2i", 0.1738, 0.3199, 0.2068], ["C", "2i", 0.2345, 0.4425, 0.7324], ["C", "2i", 0.2403, 0.2235, 0.1256], ["C", "2i", 0.2873, 0.5415, 0.907], ["C", "2i", 0.3487, 0.4519, 0.8239], ["C", "2i", 0.3851, 0.7798, 0.4092], ["C", "2i", 0.4125, 0.1455, 0.1433], ["C", "2i", 0.4306, 0.2698, 0.3151], ["C", "2i", 0.494, 0.8318, 0.7621], ["C", "2i", 0.4999, 0.9524, 0.4545], ["O", "2i", 0.0406, 0.8578, 0.6373], ["O", "2i", 0.0929, 0.3555, 0.4954], ["O", "2i", 0.3173, 0.7024, 0.4662], ["O", "2i", 0.3604, 0.7245, 0.3191], ["N", "2i", 0.0692, 0.514, 0.7227], ["N", "2i", 0.1496, 0.7306, 0.0773], ["N", "2i", 0.2017, 0.1121, 0.9464], ["N", "2i", 0.27, 0.3434, 0.3001], ["H", "2i", 0.0524, 0.1301, 0.5828], ["H", "2i", 0.1349, 0.0404, 0.8075], ["H", "2i", 0.147, 0.8315, 0.2118], ["H", "2i", 0.2774, 0.3839, 0.6773], ["H", "2i", 0.361, 0.5497, 0.9673], ["H", "2i", 0.3816, 0.8835, 0.7495], ["H", "2i", 0.4245, 0.0043, 0.5831], ["H", "2i", 0.4625, 0.0799, 0.0924], ["H", "2i", 0.4628, 0.399, 0.8282], ["H", "2i", 0.496, 0.2851, 0.3778]]}}, "measured": ["Measured at 292 K: a = 6.861 Å, b = 8.396 Å, c = 14.610 Å, α = 105.08°, β = 98.70° and γ = 94.15° (Acta Crystallographica E, 2006; COD 2210158). The relaxed volume is 8.0% smaller. In the measured cell, the relaxed fractional coordinates put every atom but H within 0.13 Å of its measured place, and every H within 0.28 Å. A measured place of H is often rough, above all where it was found with X-rays, which hardly see H and put it too near the atom that it is bonded to."], "notes_on_the_results": {"notes": ["DFT reaches this structure both by itself and after a learned potential has taken the relaxation's first steps. No distortion of lower symmetry was looked for, except any that an order of spins or orbitals brings, so the crystal may be unstable against one.", "Its volume ends 8% smaller than in the measured structure from which it began. The calculation leaves out thermal and zero-point expansion.", "Through its 3 O and 2 N, Zn shares an edge with 1 Zn. That count leaves out C.", "The strongest bonds, judged by their lengths, form layers, and the shortest contact between those is H–H at 1.98 Å. Between atoms other than H it is C–O at 3.10 Å.", "No moments survive from a start with parallel spins.", "The band gap is indirect, from the zone-boundary point k = (0.5, −0.5, 0) to the zone-boundary point k = (0.5, 0, −0.5). The least direct gap lies at the zone-boundary point k = (0.5, −0.5, 0). Here k is in the reciprocal axes of the conventional cell."]}, "run_times": {"relaxation_and_ground_state": ["The learned potential PET-MAD, first guess at the structure, which DFT may not use (74 atoms): 57 s on 4 vCPUs (AMD EPYC).", "r²SCAN+rVV10 single point, 2 runs (74 atoms, 18 k-points, spin-polarised): 19 to 20 s each on 16 vCPUs (AMD EPYC).", "r²SCAN+rVV10 relaxation, 4 runs (74 atoms): from 17 s (12 k-points, 4 steps) to 48 s (18 k-points, 15 steps) on 16 vCPUs (AMD EPYC), summing to 2.4 min.", "r²SCAN+rVV10 single point with band energies, 2 runs (74 atoms, 18 k-points): 22 s (bands at 46 k-points) and 42 s (bands at 94 k-points) on 16 vCPUs (AMD EPYC).", "Together these used 70 vCPU-minutes."]}}